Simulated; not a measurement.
{"material": "monolayer BiOBr on Ti(10-10)", "family": "contacts to monolayer semiconductors", "design": {"channel": "BiOBr", "contact": "Ti", "face": "(10-10)"}, "method": "r²SCAN+rVV10 with PAW at 420 eV and 0.1 eV of Gaussian smearing relaxes one sheet on a slab at least 6.5 Å thick, from a structure that the learned potential PET-MAD has chosen and relaxed. A metal's values are the mean of two thicknesses. The free sheet's band edges are HSE06's, with spin–orbit shifts from r²SCAN in VASP.", "check_against_measurements": {"summary": "Against published spectra of 18 monolayers on clean conductors (such as those of Bruix et al.), hole barriers were 0.20 eV off (root mean square, and 0.64 at worst), and the change from one channel to another 0.13 eV off, while three monolayer transistors' electron barriers (Xing et al. and Liu et al.) were 0.16 to 0.63 eV under the calculated ones. The change from one contact to another is much less sure: in those spectra it was 0.23 eV off, no better than predicting no change (0.20), and in devices, mostly of thicker flakes that were calculated as one sheet, it was 0.34 eV off against 0.42, a gain that rests on one laboratory's series, with only 5 of 14 large calculated changes measured at half their size or more. One more measured contact gave no result, as its relaxation didn't settle. A later comparison, with one spectrum each of MoSSe, WSSe, PtTe₂, phosphorene, arsenene and PbI₂ (such as that of Sakano et al.), was worse: their hole barriers were 0.38 eV off (0.73 for phosphorene), and a change of channel 0.41 eV, against 0.73 for predicting none. Beyond those, only the dichalcogenides of Mo and W, PtSe₂, InSe and GaSe were compared. The other properties, the metallic compounds and most of the other contacts weren't.", "properties": {"electron barrier": {"bar": "missed, with an error of 0.23 eV in a change of contact in spectra, against 0.20 for predicting no change, though it met the bar in devices and, over all the spectra, for a change of channel", "least_change_taken_as_resolved": "0.45 eV"}, "hole barrier": {"bar": "missed, with an error of 0.23 eV in a change of contact in spectra, against 0.20 for predicting no change, though it met the bar in devices and, over all the spectra, for a change of channel", "least_change_taken_as_resolved": "0.45 eV"}}, "failed": {"a barrier's change between two contacts, against spectra": "an error in a change of 0.23 eV, against a bar of 0.40 and 0.20 for predicting no change, though it beat that against devices"}}, "no_result": "The atoms were still rearranging after 49 steps of relaxation.", "run_times": ["starting structure from the learned potential PET-MAD, 2 runs (120 to 138 atoms): 97 to 117 s each on 16 vCPUs (AMD EPYC).", "r²SCAN+rVV10 relaxation in our DFT code, 6 runs (120 to 138 atoms): 2,202 to 5,596 s each on 60 vCPUs (AMD EPYC, Intel Xeon).", "r²SCAN+rVV10 single point in our DFT code (120 atoms): 350 s on 60 vCPUs (Intel Xeon).", "r²SCAN+rVV10 single points on the whole and its two parts in our DFT code (120 atoms): 225 s on 60 vCPUs (AMD EPYC)."]}